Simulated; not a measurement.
{"title": "Al (second layer) + Ge (top layer) → Al (top layer) + Ge (second layer), on Si(001)-2×1, with its top layer of Ge", "sort": "direct exchange between the top two layers", "process": "epitaxy on Si from the vapour, or its doping, pretreatment or contamination", "equation": "Al (second layer) + Ge (top layer) → Al (top layer) + Ge (second layer)", "surface": "Si(001)-2×1, with its top layer of Ge: rows of dimers, eight to a cell. It is clean.", "series": [{"series": "direct exchange between the top two layers, as the dopant changes (crystal: Si; face: (001)-2×1; cover: none; top layers: with its top layer of Ge)", "what_changes": "the dopant", "here": "Al"}, {"series": "direct exchange between the top two layers, as the top layers change (dopant: Al; crystal: Si; face: (001)-2×1; cover: none)", "what_changes": "the top layers", "here": "with its top layer of Ge"}], "method": {"slab": "The slab has 7 atomic layers, and was built at the bulk's r²SCAN+rVV10 lattice constants. Its lowest two layers are held, as is the underside's ending of H. The top's reconstruction and cover were chosen, and weren't tested against others. For this record DFT relaxed all but the 64 held atoms of the slab's 144 (AlGe₁₆Si₉₅H₃₂), in a periodic cell of 15.37 by 15.37 Å at 90° (2.36 nm²) that is 22.5 Å high.", "dft": "Plane-wave PAW DFT in our DFT code, with a cutoff of 510 eV (around which the plane waves fade out), the single k-point (0.25, 0.25), Gaussian smearing of 0.02 eV and a dipole correction. Structures were converged on r²SCAN+rVV10's own forces, to 0.03 eV/Å unless a doubt says otherwise, by our optimiser, in which a learned potential only chooses the next point. Each energy is then a single point with a search for lower electronic states, magnetic ones included. The values in HSE06-D3(BJ), rev-vdW-DF2 and RPBE are such single points on r²SCAN+rVV10's structures, and not those methods' own minima or saddles. RPBE has no dispersion term, so can put a state that dispersion binds, as it does a large adsorbed molecule, far too high.", "search": "Paths were searched with the potential PET-MAD (PET-MAD-S 1.6, learned from r²SCAN without spin), with D3(BJ) added. It relaxed 32 chains of images to 2 given ends, and found 32 paths, repeats included. DFT's path ran on past the finished exchange, to an end that was little or no lower, and that tail is left out. 7 of the lowest paths were then tried in DFT. The record gives one that runs downhill from the gas if there is one, and otherwise the lowest, preferring those without side reactions. Each saddle has a negative curvature in DFT, and was followed down on both sides. A lower path, or another reaction altogether, may exist.", "zero_point_terms": "They are harmonic, from the vibrations of 7 atoms at and around the reacting bonds, with all the others held. Each is for r²SCAN+rVV10's own states, and needn't suit a method whose value is between others.", "warnings": "The optimiser's points go through the program's interface for dynamics, which can warn of a trajectory's energy whenever the search jumps to an unrelated structure. A real change of electronic state at a given structure shows against its single point, and is then listed as a doubt."}, "known_errors": ["This sort of step hasn't been checked against measurements. Where 17 of our saddles' energies from the gas were set against experiments, mostly for small molecules on silicon and metals, r²SCAN+rVV10 was off by 0.38 eV on average (70% of their mean size), and too low in 16. On the same structures the error was 0.30 eV (55%) in rev-vdW-DF2, 0.28 eV (51%) in RPBE.", "In 94 random steps of this kind, a second search with two to four times the tries found a path more than 0.1 eV lower, or one with no barrier, in 6, where barriers averaged 1.0 eV. Six slower ones hadn't ended, and neither search can find a mechanism that wasn't among its routes.", "On our structures, mostly of non-metals, VASP's single points repeated 133 of r²SCAN+rVV10's barriers to 0.008 eV on average (1% of their mean size), and 159 reaction energies to 0.012 eV (1%). A finer k-mesh moved such values by under 0.01 eV on average (under 1%), and by 0.17 eV at most.", "Energies are electronic ones, extrapolated to no smearing, with no zero-point, thermal or entropy terms and no spin–orbit coupling. They hold for this slab and coverage, and the slab's size wasn't varied for this case."], "reacting_bonds": {"site_and_mechanism": "the two bonded atoms swap places directly, with no adatom or vacancy to help"}, "outcome": "4 saddles were found on the path.", "values": [{"quantity": "barrier", "definition": "The energy of saddle 2 less that of the surface before the step. It's the path's largest rise from a minimum to a later saddle. The path itself starts 0.06 eV above the latter, and no barrier between those two was calculated.", "eV": {"r²SCAN+rVV10": 1.2, "HSE06-D3(BJ)": 1.27, "rev-vdW-DF2": 0.92, "RPBE": 0.93}, "agreement": "The slab's 3 methods with dispersion span 0.35 eV, or 29% of r²SCAN+rVV10's value.", "zero_point_term_to_add_eV": {"r²SCAN+rVV10": -0.04}}, {"quantity": "reverse barrier", "definition": "The energy of saddle 2 less that of the path's end. It's the largest such rise on the way back from the path's end.", "eV": {"r²SCAN+rVV10": 1.51, "HSE06-D3(BJ)": 1.53, "rev-vdW-DF2": 1.37, "RPBE": 1.44}, "agreement": "The slab's 3 methods with dispersion span 0.16 eV, or 11% of r²SCAN+rVV10's value.", "zero_point_term_to_add_eV": {"r²SCAN+rVV10": -0.03}}, {"quantity": "reaction energy", "definition": "The energy of the path's end less that of the surface before the step. It's negative where the step releases energy. The product is the minimum in which this path ends, and may not be the lowest.", "eV": {"r²SCAN+rVV10": -0.31, "HSE06-D3(BJ)": -0.27, "rev-vdW-DF2": -0.45, "RPBE": -0.51}, "agreement": "The slab's 3 methods with dispersion agree on the sign, and span 0.18 eV, or 58% of r²SCAN+rVV10's value. RPBE, without dispersion, has the same sign as r²SCAN+rVV10.", "zero_point_term_to_add_eV": {"r²SCAN+rVV10": -0.01}}, {"quantity": "reaction energy to the lowest product found", "definition": "The same equation's energy, to the lowest product of a separate search over sites and conformers, which was built by rule and relaxed by DFT. No path to that product was calculated. This case's series take this value. In it Al23 is bonded to Si27, Ge11 and Ge12; Ge11 is bonded to Ge7, Si38, Al23 and Si39. It's the lower of the two in r²SCAN+rVV10, but in rev-vdW-DF2 and RPBE the product of the plain reaction energy lies lower.", "eV": {"r²SCAN+rVV10": -0.4, "HSE06-D3(BJ)": -0.41, "rev-vdW-DF2": -0.3, "RPBE": -0.26}, "agreement": "The slab's 3 methods with dispersion agree on the sign, and span 0.11 eV, or 27% of r²SCAN+rVV10's value. RPBE, without dispersion, has the same sign as r²SCAN+rVV10."}], "rate_constants": {"about": "log₁₀ of rates in s⁻¹ over one saddle at one site, by harmonic transition-state theory. Each takes its method's energies, and r²SCAN+rVV10's quantum vibrations of the atoms that the zero-point terms cover, with those under 50 cm⁻¹ raised to that. The spread is that of the methods with dispersion. It isn't the whole error, since tunnelling, other paths, anharmonic motion and the other atoms' entropy are left out. None is given where a barrier is too low for the theory, or from a molecule that the method binds by under 3kT. They haven't been checked against measurements, and aren't rates of growth or etching.", "tables": [{"of": "From the surface before the step over saddle 2.", "rates": [{"celsius": 400, "log10_per_second": {"r²SCAN+rVV10": 4.8, "HSE06-D3(BJ)": 4.3, "rev-vdW-DF2": 6.9, "RPBE": 6.8}, "spread_in_decades": 2.6}, {"celsius": 600, "log10_per_second": {"r²SCAN+rVV10": 6.9, "HSE06-D3(BJ)": 6.5, "rev-vdW-DF2": 8.5, "RPBE": 8.4}, "spread_in_decades": 2.0}, {"celsius": 800, "log10_per_second": {"r²SCAN+rVV10": 8.2, "HSE06-D3(BJ)": 7.8, "rev-vdW-DF2": 9.5, "RPBE": 9.4}, "spread_in_decades": 1.7}, {"celsius": 1000, "log10_per_second": {"r²SCAN+rVV10": 9.0, "HSE06-D3(BJ)": 8.8, "rev-vdW-DF2": 10.1, "RPBE": 10.1}, "spread_in_decades": 1.3}]}, {"of": "Backwards from the path's end over saddle 2.", "rates": [{"celsius": 400, "log10_per_second": {"r²SCAN+rVV10": 2.1, "HSE06-D3(BJ)": 2.0, "rev-vdW-DF2": 3.2, "RPBE": 2.7}, "spread_in_decades": 1.2}, {"celsius": 600, "log10_per_second": {"r²SCAN+rVV10": 4.7, "HSE06-D3(BJ)": 4.6, "rev-vdW-DF2": 5.6, "RPBE": 5.2}, "spread_in_decades": 1.0}, {"celsius": 800, "log10_per_second": {"r²SCAN+rVV10": 6.4, "HSE06-D3(BJ)": 6.3, "rev-vdW-DF2": 7.0, "RPBE": 6.7}, "spread_in_decades": 0.7}, {"celsius": 1000, "log10_per_second": {"r²SCAN+rVV10": 7.5, "HSE06-D3(BJ)": 7.4, "rev-vdW-DF2": 8.0, "RPBE": 7.8}, "spread_in_decades": 0.6}]}]}, "notes": ["The search met a form of the surface 0.06 eV below the one that it began from, and energies count from the lower. A state that doesn't share that form may be too high by about as much.", "HSE06-D3(BJ)'s values are less sure, since the program warned of saddle 4 and the path's end (dispersion reference change, gap may close)."], "states": {"about": "All of these are r²SCAN+rVV10's, unless a key names another method. An atom's number is its place in the cell, and a bonded neighbour is any atom within about 1.3 times the sum of the covalent radii, which at a saddle can be a mere contact. Energies count from the surface before the step, with any arriving gas far away. An imaginary wavenumber is from DFT's curvature along a direction that the optimiser's model gave, so its size is a lower limit. Bader's charges are left out where their basins were doubtful, and on a slab with covalent bonds between like atoms, where their signs can mislead. Löwdin's are on another scale, and are too positive by the electrons that their orbitals miss, as their mean shows. Atoms' moments are Hirshfeld's. A slab's gap and edges are those of the whole thin slab at its k-points, surface states and underside included, so they aren't the material's own. Those points omit Γ, so they can overstate even the slab's gap, and serve only to compare states. The dipole is the whole cell's, and is positive where its positive end is on top.", "in_order": [{"state": "the surface before the step", "is": "a minimum", "energy_eV": 0.0, "bonded_neighbours_Å": {"Al23": "Ge7 2.41, Ge11 2.48, Si38 2.45, Si39 2.60", "Ge7": "Si19 2.38, Si39 2.94, Al23 2.41, Ge8 2.47"}, "loewdin_charges_e": {"Al23": 0.15, "Ge7": 0.06, "mean of all atoms": 0.04}, "moments_muB": {"cell": 1.0, "Ge8": 0.48}, "gap_eV": {"r²SCAN+rVV10": 0.63, "HSE06-D3(BJ)": 0.97}, "band_edges_from_the_vacuum_eV": {"r²SCAN+rVV10": {"highest_filled": -5.24, "lowest_empty": -4.61}, "HSE06-D3(BJ)": {"highest_filled": -5.36, "lowest_empty": -4.39}}, "dipole_e_Å": -0.02}, {"state": "the path's start", "is": "a minimum", "energy_eV": 0.06}, {"state": "saddle 1", "is": "a saddle", "energy_eV": 0.14, "imaginary_wavenumber_per_cm": 119, "bonded_neighbours_Å": {"Al23": "Ge7 2.40, Ge11 2.47, Si38 2.43, Si39 2.57", "Ge7": "Si19 2.38, Al23 2.40, Ge8 2.47"}, "loewdin_charges_e": {"Al23": 0.15, "Ge7": 0.08, "mean of all atoms": 0.04}, "moments_muB": {"cell": 1.0, "Ge11": 0.29, "Ge8": 0.21}, "gap_eV": {"r²SCAN+rVV10": 0.28, "HSE06-D3(BJ)": 0.47}, "dipole_e_Å": -0.02}, {"state": "intermediate 1", "is": "a minimum", "energy_eV": 0.0, "bonded_neighbours_Å": {"Al23": "Ge7 2.41, Ge11 2.48, Si38 2.45, Si39 2.60", "Ge7": "Si19 2.38, Si39 2.94, Al23 2.41, Ge8 2.47"}, "loewdin_charges_e": {"Al23": 0.15, "Ge7": 0.06, "mean of all atoms": 0.04}, "moments_muB": {"cell": 1.0, "Ge8": 0.48}, "gap_eV": {"r²SCAN+rVV10": 0.63, "HSE06-D3(BJ)": 0.97}, "dipole_e_Å": -0.02}, {"state": "saddle 2", "is": "a saddle", "energy_eV": 1.2, "imaginary_wavenumber_per_cm": 97, "bonded_neighbours_Å": {"Al23": "Ge7 2.33, Ge11 2.38", "Ge7": "Al23 2.33, Si19 2.48, Si39 2.51, Si38 2.61"}, "loewdin_charges_e": {"Al23": 0.37, "Ge7": -0.15, "mean of all atoms": 0.04}, "moments_muB": {"cell": 1.0, "Ge8": 0.27, "Ge12": 0.22}, "gap_eV": {"r²SCAN+rVV10": 0.39, "HSE06-D3(BJ)": 0.57}, "dipole_e_Å": 0.0, "other_bonds_since_the_reactants": "Ge7–Si38 formed, and Ge7–Ge8, Al23–Si38 and Al23–Si39 parted"}, {"state": "intermediate 2", "is": "a minimum", "energy_eV": 0.81, "other_bonds_since_the_reactants": "Ge7–Si38, Ge8–Al23 and Al23–Si24 formed, and Ge7–Ge8 and Al23–Si38 parted"}, {"state": "saddle 3", "is": "a saddle", "energy_eV": 0.83, "imaginary_wavenumber_per_cm": 62, "bonded_neighbours_Å": {"Al23": "Ge7 2.41, Ge11 2.51, Ge8 2.63, Ge12 2.76, Si24 2.83, Si39 2.86", "Ge7": "Al23 2.41, Si38 2.42, Si19 2.50, Si39 2.55"}, "loewdin_charges_e": {"Al23": 0.34, "Ge7": -0.1, "mean of all atoms": 0.04}, "moments_muB": {"cell": 1.0, "Ge8": 0.31, "Ge7": 0.14}, "gap_eV": {"r²SCAN+rVV10": 0.34, "HSE06-D3(BJ)": 0.59}, "dipole_e_Å": -0.07, "other_bonds_since_the_reactants": "Ge7–Si38, Ge8–Al23, Ge12–Al23 and Al23–Si24 formed, and Ge7–Ge8 and Al23–Si38 parted"}, {"state": "intermediate 3", "is": "a minimum", "energy_eV": 0.74, "other_bonds_since_the_reactants": "Ge7–Si38, Ge8–Al23 and Al23–Si24 formed, and Ge7–Ge8 and Al23–Si38 parted"}, {"state": "saddle 4", "is": "a saddle", "energy_eV": 0.86, "imaginary_wavenumber_per_cm": 105, "bonded_neighbours_Å": {"Al23": "Ge7 2.40, Ge8 2.46, Ge11 3.05, Si24 2.77", "Ge7": "Si38 2.40, Si39 2.44, Si19 2.93, Al23 2.40, Ge11 3.05"}, "loewdin_charges_e": {"Al23": 0.42, "Ge7": -0.13, "mean of all atoms": 0.04}, "moments_muB": {"cell": 1.0, "Ge12": 0.41}, "gap_eV": {"r²SCAN+rVV10": 0.42, "HSE06-D3(BJ)": 0.66}, "dipole_e_Å": -0.05, "other_bonds_since_the_reactants": "Ge7–Ge11, Ge7–Si38, Ge8–Al23 and Al23–Si24 formed, and Ge7–Ge8, Ge11–Al23 and Al23–Si38 parted"}, {"state": "the path's end", "is": "a minimum", "energy_eV": -0.31, "bonded_neighbours_Å": {"Al23": "Si19 2.49, Ge8 2.50, Ge7 2.52", "Ge7": "Si38 2.40, Si39 2.42, Al23 2.52, Ge11 2.54"}, "loewdin_charges_e": {"Al23": 0.33, "Ge7": -0.1, "mean of all atoms": 0.04}, "moments_muB": {"cell": 1.0, "Ge7": 0.16, "Si19": 0.14}, "gap_eV": {"r²SCAN+rVV10": 0.28, "HSE06-D3(BJ)": 0.56}, "dipole_e_Å": -0.09, "other_bonds_since_the_reactants": "Ge7–Ge11, Ge7–Si38, Ge8–Al23 and Si19–Al23 formed, and Ge7–Ge8, Ge7–Si19, Ge11–Al23, Al23–Si38 and Al23–Si39 parted"}]}, "structures": {"about": "Positions in Å of the reacting groups and the atoms that hold them, with the vacuum along +z. The slab is periodic in its plane, so two bonded atoms may be printed a cell apart. The minima and saddles are r²SCAN+rVV10's.", "the path's start": "Ge7 8.69 3.87 14.75; Ge8 11.10 3.75 15.43; Ge11 8.39 7.84 15.11; Ge12 10.78 7.68 14.60; Si19 7.83 1.88 13.77; Al23 7.56 5.84 13.99; Si24 11.50 5.56 13.83; Si38 5.66 5.78 12.49; Si39 9.59 5.73 12.42", "saddle 1": "Ge7 8.58 3.91 14.71; Ge8 10.99 3.77 15.25; Ge11 8.32 7.90 15.38; Ge12 10.65 7.70 14.64; Si19 7.81 1.86 13.76; Al23 7.60 5.98 14.00; Si24 11.53 5.66 13.84; Si38 5.69 5.80 12.50; Si39 9.61 5.70 12.42", "saddle 2": "Ge7 7.78 4.55 13.82; Ge8 10.58 3.85 15.13; Ge11 8.57 8.61 15.92; Ge12 10.70 7.74 14.74; Si19 7.74 2.09 13.62; Al23 7.74 6.65 14.85; Si24 11.52 5.67 13.88; Si38 5.81 5.68 12.54; Si39 9.59 5.64 12.46", "saddle 3": "Ge7 7.62 4.69 13.66; Ge8 11.17 4.00 15.45; Ge11 8.60 8.06 15.80; Ge12 10.84 7.81 14.77; Si19 7.70 2.19 13.60; Al23 9.15 5.68 15.24; Si24 11.60 5.73 13.84; Si38 5.73 5.64 12.49; Si39 9.61 5.66 12.41", "saddle 4": "Ge7 7.67 5.15 13.65; Ge8 11.72 3.88 15.49; Ge11 8.31 7.51 15.46; Ge12 10.73 7.66 14.81; Si19 7.78 2.22 13.70; Al23 9.41 4.67 15.24; Si24 11.53 5.66 13.77; Si38 5.66 5.71 12.45; Si39 9.64 5.66 12.31", "the path's end": "Ge7 7.73 5.86 13.84; Ge8 11.28 3.84 15.51; Ge11 8.23 7.72 15.49; Ge12 10.59 7.66 14.62; Si19 7.76 1.81 13.79; Al23 8.91 3.81 14.71; Si24 11.48 5.60 13.82; Si38 5.74 5.77 12.50; Si39 9.62 5.76 12.32"}, "run_times": ["r²SCAN+rVV10 relaxation in our DFT code, with the learned potential PET-MAD choosing the steps, 6 runs (144 atoms): 242 to 353 s each on 16 vCPUs (AMD EPYC).", "r²SCAN+rVV10 single point in our DFT code, with a search for lower electronic states, 15 runs (144 atoms): 109 to 481 s each on 16 vCPUs (AMD EPYC, Intel Xeon).", "search for the step's paths with the learned potential PET-MAD and D3(BJ) (144 atoms): 3,403 s on 16 vCPUs (AMD EPYC).", "r²SCAN+rVV10 search for saddles and their ends in our DFT code, with the learned potential PET-MAD choosing the steps (144 atoms): 11,977 s on 16 vCPUs (AMD EPYC).", "rev-vdW-DF2 single point in our DFT code, with a search for lower electronic states, 2 runs (144 atoms): 130 to 135 s each on 16 vCPUs (AMD EPYC).", "RPBE single point in our DFT code, with a search for lower electronic states, 2 runs (144 atoms): 119 to 133 s each on 16 vCPUs (AMD EPYC).", "HSE06-D3(BJ) single point in our DFT code, with a search for lower electronic states, 2 runs (144 atoms): 20 to 23 s each on one H200.", "rev-vdW-DF2 single points on 6 structures in our DFT code, with a search for lower electronic states (144 atoms): 1,194 s on 16 vCPUs (AMD EPYC).", "RPBE single points on 6 structures in our DFT code, with a search for lower electronic states (144 atoms): 902 s on 16 vCPUs (AMD EPYC).", "HSE06-D3(BJ) single points on 6 structures in our DFT code, with a search for lower electronic states (144 atoms): 135 s on one H200.", "r²SCAN+rVV10 force constants by finite differences in our DFT code, 7 runs (144 atoms): 1,260 to 2,202 s each on 16 vCPUs (AMD EPYC)."]}